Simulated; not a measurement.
{"title": "A matched pair for the selective deposition of Mo: MoF₆, with BuSH as the inhibitor, on TiN(100) and on Si₃N₄", "precursor": "MoF₆ [molybdenum hexafluoride]", "inhibitor": "BuSH [butanethiol]", "co-reactant": "H₂ [hydrogen]", "series": ["Selective deposition: each precursor, after BuSH [butanethiol], on two surfaces. The first is bare TiN(100), and the second is amorphous Si₃N₄ with 4.3 NH₂ and 4.3 NH per nm²"], "method": "Plane-wave PAW DFT, on periodic slabs. Learned potentials quenched any glass and proposed the poses and paths, and r²SCAN+rVV10 refined the lowest, so it gives the structures, bond lengths and charges. The other functionals' energies are single points on those structures, with hybrids only where the slab has a gap. A lower pose or path may exist, and only a few sorts of first reaction were searched. On a layer those were up to three sorts at what is left of the surface, and one attack on the inhibitor.", "known_errors": "Such calculations failed our test of whether they predict a measured selectivity. A kinetic rule, which we fixed beforehand, turned their energies into a call of growth on one surface, on the other, or with no selectivity. It was right for 22 of 50 published cases (44%), where always saying “no selectivity” is right for 25. Of the 25 selective cases it got 6 and had 3 backwards, and it called 9 of the other 25 selective. Where all the functionals agreed it was right for 19 of 38. On 24 further cases it got 11, as does that same guess. This tests the slabs, the energies and that rule together, and says nothing of any one energy's accuracy. The simpler comparisons of rates that are given here weren't tested themselves, and neither they nor the methods' agreement should be read as a forecast of whether or where a film grows. Each surface is one small, ideal patch, which is taken to stay as it is. A rate is that of the most reactive site that was found, however scarce, so a face with few such sites can seem as reactive as one with many. Steps, grain boundaries, dirt, later reactions, the precursor's decomposition in the gas and the growth of nuclei are left out, so a ratio of first steps' rates isn't a film's selectivity. This method's transition states missed our check against measurements: r²SCAN+rVV10 put 18 of 19, mostly of small molecules on silicon and metals, lower against the gas than experiments do, and was off by 0.38 eV on average (76% of their mean size, or 3.7 decades in a rate at 250 °C), and rev-vdW-DF2 by 0.30 eV (59%). A second check judged r²SCAN+rVV10's mean errors by pass marks that we fixed beforehand. Its measurements are mostly of small molecules, and its desorptions mostly of weakly bound ones, near 200 K. The 55 free-energy barriers to desorption from metals were 22% off, mostly too high, which passes, but is no better than guessing one value for all (rev-vdW-DF2 was 30% off, mostly too low, and misses). Without Au and Ag r²SCAN+rVV10's error is 32%, which would miss. The 31 on bare oxides and graphite were 18% off, which passes (rev-vdW-DF2 was 29% off, and misses). The 20 prefactors of desorption were 1.5 decades off, mostly too high, which only just passes, but is no better than guessing one value for all. The 16 free-energy barriers to a first reaction on metals were 26% off, mostly too low, which misses (rev-vdW-DF2 was 26% off, mostly too low, and misses). The 14 free-energy barriers to a layer's decomposition on metals were 51% off, mostly too high, which misses, and is no better than guessing one value for all (rev-vdW-DF2 was 50% off, and misses). The worst was four times too high, in a perfect layer that left its fragments no free site, and 3 more layers gave no value. The 10 chances that a precursor reacts at a collision were 4.2 decades off, too high in 8, which misses, and is no better than guessing one value for all (rev-vdW-DF2 was 4.0 decades off, too high in 8, and misses). About half of those references are our estimates from the dose that saturates a face, whereas the calculation is for its best site. The 12 chances that H₂ or CH₄ reacts at a collision with a metal were 1.6 decades off, too high in 12, which passes (rev-vdW-DF2 was 1.0 decades off, too high in 10, and passes). The 43 full layers' densities were 27% off, which misses. On metals the outcome was right for 42 of 43 molecules that react on heating, and 18 of 27 that leave whole, which misses. Another 5 of its slowest cases hadn't ended. No rate was checked for a precursor of Mo, Ru or Hf, on a native oxide, or for any precursor on a layer. The Si₃N₄ slab isn't in its lowest form. The values here count from the slab as it was prepared, unless they say otherwise.", "definitions": "Energies are electronic ones, in eV, with no zero-point term. A binding energy, a top and a reaction energy count from the surface and the molecule apart, and are negative where they lie lower. A reaction's top is its highest saddle, or what stands in for one, and its products may lie higher still. Its barrier is that top above the whole molecule's bound state, as it's given. No barrier was searched between that state and the gas or a path's start, so the desorption barrier is taken as the binding's size. A reaction's values are those of the site where its path was followed, and its product may lie lower at another. A table of the fastest reaction's rates takes each method's own fastest at each temperature. But on a layer each reaction's way in from the gas was followed too, and gives the top where it's the harder step. A layer's loss counts from the intact layer, with any co-reactant apart. It's that of one of the better-held molecules, so a weaker one may go sooner, and the last ones later. A method that has no value for it is given r²SCAN+rVV10's in the fates. Those and the uptakes are a freshly dosed layer's, before any co-reactant. A star marks what is bound to the surface, and ·H a molecule or ligand that has taken up a hydrogen.", "rates": {"about": "Rates are by transition-state theory, from each named method's energies on r²SCAN+rVV10's structures, with a value for each temperature. The spread is the range of the methods' logarithms. rev-vdW-DF2 and optB88-vdW are close kin, so their agreement shows little. Gases are ideal, with their translation, rigid rotation, symmetry number and spin. Calculated vibrations are r²SCAN+rVV10's harmonic ones, of the whole molecule and of the surface's light atoms that it engages. A small imaginary one counts as real, and any under 50 cm⁻¹ is raised to that. Estimated vibrations come from a rule of ours, which turns a gas's rigid motions into soft vibrations and is fitted to calculated ones, so their prefactors are only typical ones. On 919 calculated states, most of them outside that fit, it misses the free energy's thermal part by 12% on average (about 13-fold in a rate at 280 °C), and by far more with bulky ligands, so it's shifted to match a like calculated state where there is one. Every site is taken to cover 0.2 nm², to match the calculated one, to ignore its neighbours and to trap each molecule that strikes it while it's empty. Desorption follows from that by detailed balance. “At once” marks a constant over kT/h, about 10¹³ s⁻¹, where this theory fails and no spread is given. A reaction's rate is how fast an unreacted site is converted for good, if that were its only reaction. A product can fall back until its by-product leaves, or until a further step uses it up, which is assumed to take a second. Only the time that a site spends unreacted is counted, unless a reaction's note says otherwise, so a rate can exceed that step's. A layer's group that leaves as a molecule counts as lost only once it's in the gas. An H atom that splits off an arriving molecule on a metal is assumed not to return. The rate includes the wait for a molecule, so it can't exceed the collisions, and methods that all reach that limit may still differ on the barrier. Tunnelling, other conformers and a weakly bound molecule's free gliding are left out, so the spread isn't the whole error. These are single steps on an ideal face, and not rates of growth.", "celsius": [250, 400, 550], "pressures_Pa": {"precursor": 10, "inhibitor": 100, "co-reactant": 100}}, "surfaces": {"TiN(100)": {"is": "bare TiN(100)", "work_function_eV": {"r²SCAN+rVV10": 2.79}}, "Si₃N₄": {"is": "amorphous Si₃N₄ with 4.3 NH₂ and 4.3 NH per nm²", "note": "This is one patch of 1.2 nm² of one glass, whose sites differ from each other and from other patches'. Its top has tetrahedra that share an edge, which may be unusually reactive.", "slab's_band_edges_from_the_vacuum_eV": {"r²SCAN+rVV10": {"highest_filled": -4.53, "lowest_empty": -0.76}, "HSE06-D3(BJ)": {"highest_filled": -5.15, "lowest_empty": -0.75}}}}, "precursor_on_the_clean_surfaces": {"TiN(100)": {"cell": "1.16 nm², 104 atoms before the gas, 3×3 k-points and 570 eV", "whole_molecule": {"held_by": "4 bonds between its F and the face's Ti and 1 bond between its Mo and the face's N", "shortest_distances_Å": {"its F to the face's Ti": 1.97, "its Mo to the face's N": 2.38}, "its_most_stretched_bond": "Mo–F, by 14%", "bader_charge_of_the_bound_molecule_e": -1.62, "binding_energy_eV": {"rev-vdW-DF2": -4.06, "optB88-vdW": -4.42}, "vibrations": "calculated", "desorption": {"log10_prefactor_per_second_at_400_C": 17.2, "log10_rate_constant_per_second": {"r²SCAN+rVV10": [-33.7, -22.3, -15.2], "rev-vdW-DF2": [-20.8, -12.3, -7.0], "optB88-vdW": [-24.2, -15.0, -9.1], "spread": [12.9, 10.0, 8.2]}}}, "fastest_reaction_by_r²SCAN+rVV10_at_400_C": {"equation": "MoF₆ → MoF₅* + F*", "sort": "scission of its Mo–F bond", "lengths_at_its_top_Å": {"Mo–F, parting": 2.56}, "bader_charge_of_the_gas's_atoms_at_its_end_e": -2.02, "reaction_energy_eV": {"r²SCAN+rVV10": -7.09, "rev-vdW-DF2": -5.76, "optB88-vdW": -6.13, "spread": "1.33 eV (19%)"}, "vibrations": "calculated", "log10_prefactor_per_second_at_400_C": 12.6}}, "Si₃N₄": {"cell": "1.16 nm², 105 atoms before the gas, 1×1 k-points and 570 eV", "whole_molecule": {"held_by": "1 bond between its Mo and the face's N and 4 hydrogen bonds between its F and the face's H", "shortest_distances_Å": {"its Mo to the face's N": 2.32, "its F to the face's H": 2.12}, "bader_charge_of_the_bound_molecule_e": -0.38, "binding_energy_eV": {"r²SCAN+rVV10": -1.23, "rev-vdW-DF2": -0.95, "optB88-vdW": -1.14, "HSE06-D3(BJ)": -1.15, "spread": "0.28 eV (23%)"}, "vibrations": "calculated", "desorption": {"log10_prefactor_per_second_at_400_C": 17.3, "log10_rate_constant_per_second": {"r²SCAN+rVV10": [7.0, 9.3, 10.8], "rev-vdW-DF2": [9.7, 11.4, 12.5], "optB88-vdW": [7.9, 10.0, 11.3], "HSE06-D3(BJ)": [7.8, 9.9, 11.3], "spread": [2.7, 2.1, 1.7]}}}, "fastest_reaction_by_r²SCAN+rVV10_at_400_C": {"equation": "N–H* + MoF₆ → N–MoF₅* + HF", "doubts": ["Some of these results are doubtful; see the notes after them."], "sort": "exchange of its F with the face's N–H", "lengths_at_its_top_Å": {"N–H, parting": 1.43, "Mo–F, parting": 1.9, "Mo–N, forming": 2.2}, "reaction_energy_with_the_by_product_in_the_gas_eV": {"r²SCAN+rVV10": -0.37, "rev-vdW-DF2": -0.33, "optB88-vdW": -0.47, "HSE06-D3(BJ)": -0.64, "spread": "0.31 eV (84%)"}, "desorption_barrier_of_the_by_product_eV": {"r²SCAN+rVV10": 0.44, "rev-vdW-DF2": 0.39, "optB88-vdW": 0.44, "HSE06-D3(BJ)": 0.35, "spread": "0.09 eV (20%)"}, "vibrations": "calculated", "log10_prefactor_per_second_at_400_C": 12.1, "notes_on_the_results": {"doubts": ["Another proposed path, which might be lower, came to nothing in DFT."]}}, "other_reactions": [{"equation": "MoF₆ → MoF₅* + F*, opening one of the face's Si–N bonds", "r²SCAN+rVV10": {"reaction_energy_eV": -1.85}, "notes_on_the_results": {"doubts": ["At 400 °C its product mostly falls back."]}}]}}, "inhibitor_on_the_clean_surfaces": {"TiN(100)": {"cell": "1.16 nm², 104 atoms before the gas, 3×3 k-points and 510 eV", "whole_molecule": {"held_by": "1 bond between its S and the face's Ti", "shortest_distances_Å": {"its S to the face's Ti": 2.68}, "bader_charge_of_the_bound_molecule_e": -0.04, "binding_energy_eV": {"r²SCAN+rVV10": -1.06, "rev-vdW-DF2": -0.93, "optB88-vdW": -1.07, "spread": "0.14 eV (13%)"}, "vibrations": "calculated", "desorption": {"log10_prefactor_per_second_at_400_C": 17.3, "log10_rate_constant_per_second": {"r²SCAN+rVV10": [8.3, 10.3, 11.6], "rev-vdW-DF2": [9.6, 11.3, 12.4], "optB88-vdW": [8.2, 10.3, 11.5], "spread": [1.4, 1.0, 0.9]}}}, "fastest_reaction_by_r²SCAN+rVV10_at_400_C": {"equation": "BuSH → SBu* + H*, by S–H scission, with the H going to the face's N", "doubts": ["Some of these results are doubtful; see the notes after them."], "sort": "scission of its S–H bond at the face's N", "lengths_at_its_top_Å": {"S–H, parting": 1.55, "H–N, forming": 1.45}, "bader_charge_of_the_gas's_atoms_at_its_end_e": -0.27, "vibrations": "calculated and estimated", "log10_prefactor_per_second_at_400_C": 13.5, "notes_on_the_results": {"doubts": ["By r²SCAN+rVV10 at 400 °C its H could return within a second, so its rate holds only if that H is carried off."]}}, "other_reactions": [{"equation": "BuSH → SBu* + H*, by S–H scission, on the face's metal atoms"}, {"equation": "BuSH → SH* + C₄H₉*", "notes_on_the_results": {"doubts": ["At 400 °C its product mostly falls back."]}}]}, "Si₃N₄": {"cell": "1.16 nm², 105 atoms before the gas, 1×1 k-points and 510 eV", "whole_molecule": {"held_by": "1 hydrogen bond between its H and the face's N and 1 hydrogen bond between its S and the face's H", "shortest_distances_Å": {"its H to the face's N": 2.03, "its S to the face's H": 2.5}, "bader_charge_of_the_bound_molecule_e": -0.04, "binding_energy_eV": {"r²SCAN+rVV10": -0.77, "rev-vdW-DF2": -0.71, "optB88-vdW": -0.87, "HSE06-D3(BJ)": -0.88, "ωB97M-V": -0.77, "spread": "0.17 eV (22%)"}, "vibrations": "calculated", "desorption": {"log10_prefactor_per_second_at_400_C": 17.1, "log10_rate_constant_per_second": {"r²SCAN+rVV10": [10.9, 12.3, 13.2], "rev-vdW-DF2": [11.5, 12.8, "at once"], "optB88-vdW": [9.9, 11.6, 12.6], "HSE06-D3(BJ)": [9.8, 11.5, 12.5], "ωB97M-V": [10.9, 12.3, 13.2], "spread": [1.7, 1.3, null]}}}, "fastest_reaction_by_r²SCAN+rVV10_at_400_C": {"equation": "NH₂* + BuSH → SBu* + NH₃", "sort": "condensation of its S–H with the face's N–H group", "lengths_at_its_top_Å": {"S–H, parting": 2.42, "H–N, forming": 1.02, "Si–S, forming": 2.84}, "reaction_energy_with_the_by_product_in_the_gas_eV": {"r²SCAN+rVV10": -0.19, "rev-vdW-DF2": -0.22, "optB88-vdW": -0.29, "HSE06-D3(BJ)": -0.34, "ωB97M-V": -0.2, "spread": "0.15 eV (79%)"}, "the_same_with_the_product_settled_to_a_lower_form_which_the_rates_do_not_use_eV": {"r²SCAN+rVV10": -0.32, "rev-vdW-DF2": -0.33, "optB88-vdW": -0.42, "HSE06-D3(BJ)": -0.46, "ωB97M-V": -0.36, "spread": "0.14 eV (44%)"}, "desorption_barrier_of_the_by_product_eV": {"r²SCAN+rVV10": 0.54, "rev-vdW-DF2": 0.51, "optB88-vdW": 0.57, "HSE06-D3(BJ)": 0.56, "ωB97M-V": 0.55, "spread": "0.06 eV (11%)"}, "vibrations": "calculated", "log10_prefactor_per_second_at_400_C": 11.5}, "other_reactions": [{"equation": "BuSH → SBu* + H*, by S–H scission, opening one of the face's Si–N bonds", "notes_on_the_results": {"doubts": ["At 400 °C its product mostly falls back."]}}]}}, "inhibitor_layers": {"TiN(100)": {"form": "a layer of C₄H₉S from BuSH, held by S–Ti bonds (BuSH → C₄H₉S* + ½ H₂)", "doubts": ["Some of these results are doubtful; see the notes after them."], "molecules_in_the_cell": 10, "molecules_per_nm2": 5.6, "height_Å": 7.6, "bonds_to_the_face": {"S–Ti": {"for_each_molecule": 1.8, "mean_Å": 2.59}}, "share_of_the_face_hidden_from_above": 1.0, "widest_opening_from_above_Å": 0.1, "widest_opening_with_one_missing_Å": 0.3, "energy_of_adding_the_first_eV": {"r²SCAN+rVV10": -1.57, "rev-vdW-DF2": -1.33, "optB88-vdW": -1.49, "spread": "0.24 eV (15%)"}, "loss_by_heat": {"equation": "C₄H₉S* → C₄H₉* + S*", "doubts": ["Like thiolates on this face pass their alkyl to a neighbour's S, over far lower tops. No such path was calculated here, so the layer may go sooner than this.", "Some of these results are doubtful; see the notes after them."], "reaction_energy_eV": {"r²SCAN+rVV10": 2.25, "rev-vdW-DF2": 2.47, "optB88-vdW": 2.38, "spread": "0.22 eV (10%)"}, "vibrations": "calculated and estimated", "notes_on_the_results": {"doubts": ["By r²SCAN+rVV10 at 400 °C its product mostly falls back, so its rate of crossing is an upper limit on its decomposing by this path.", "A stretch of its way has no located saddle, and a higher one may lie there.", "In C₄H₉S* → C₄H₉* + S* nothing was followed to the gas. Its products lie where the path ended, which may be far above their lowest places. So the molecule may decompose nearly as fast as it crosses that top.", "The layer is crowded, in that its weakest molecule gains up to 0.6 eV less than a lone one in r²SCAN+rVV10. Any one molecule's loss can relieve that, so a fast loss may only thin the layer."]}}, "loss_by_H₂": {"equation": "C₄H₉S* + H₂ → BuSH + H* (one of its paths)", "doubts": ["Some of these results are doubtful; see the notes after them."], "vibrations": "calculated", "notes_on_the_results": {"doubts": ["A stretch of its way has no located saddle, and a higher one may lie there.", "This is of H₂'s binding. No bound state of the whole molecule was found.", "The layer is crowded, in that its weakest molecule gains up to 0.6 eV less than a lone one in r²SCAN+rVV10. Any one molecule's loss can relieve that, so a fast loss may only thin the layer."]}}, "notes_on_the_results": {"doubts": ["The program warned of the cell with 8 molecules (density in vacuum).", "The program warned of the cell with 10 molecules (density in vacuum).", "The program warned of the cell with 11 molecules (density in vacuum)."]}}, "Si₃N₄": {"height_Å": 4.0, "bonds_to_the_face": {"S–Si": {"for_each_molecule": 1.0, "mean_Å": 2.16}}, "share_of_the_face_hidden_from_above": 0.75, "widest_opening_with_one_missing_Å": 5.9, "face's_protons_left_in_the_cell": {"N–H": 9}, "energy_of_adding_the_first_eV": {"r²SCAN+rVV10": -0.42, "rev-vdW-DF2": -0.42, "optB88-vdW": -0.54, "HSE06-D3(BJ)": -0.61, "ωB97M-V": -0.45, "spread": "0.19 eV (45%)"}, "notes_on_the_results": {"doubts": ["By r²SCAN+rVV10 this form wouldn't be taken up in 100 s at 100 Pa and then stay for a second, between 100 and 300 °C, so the layer may not form."]}}}, "precursor_on_a_full_layer": {"TiN(100)": {"cell": "1.78 nm², with 300 atoms in the slab and its layer, 2×2 k-points and a cutoff of 570 eV", "doubts": ["Some of these results are doubtful; see the notes after them."], "not_searched": ["The products of scission of its Mo–F bond didn't keep their bonds as DFT relaxed them."], "whole_molecule": {"held_by": "the charge that it has traded with the surface, with no bond or hydrogen bond, going by distances", "shortest_distances_Å": {"its F to an inhibitor's H": 2.33}, "height_of_its_Mo_above_the_undisturbed_layer's_highest_heavy_atom_Å": 2.8, "bader_charge_of_the_bound_molecule_e": -0.53, "binding_energy_eV": {"r²SCAN+rVV10": -0.91, "rev-vdW-DF2": -0.74, "optB88-vdW": -0.92, "spread": "0.18 eV (20%)"}, "vibrations": "estimated", "desorption": {"log10_prefactor_per_second_at_400_C": 15.3, "log10_rate_constant_per_second": {"r²SCAN+rVV10": [7.9, 9.6, 10.6], "rev-vdW-DF2": [9.5, 10.9, 11.6], "optB88-vdW": [7.8, 9.5, 10.6], "spread": [1.7, 1.4, 1.0]}}}, "notes_on_the_results": {"doubts": ["The bound precursor is partly or wholly an ion, with no bond to the face or the layer. Such ions repel, so this binding holds only for about one to a cell, and doesn't show that they would fill the sites. No hybrid checked that transfer of charge, which semilocal functionals tend to overstate.", "The search met a form of the layer that lies 0.61 eV below the one that it was given, and its energies count from that."]}}, "Si₃N₄": "It wasn't calculated, since this layer isn't shown to stay at any of these temperatures, by any of the methods."}, "precursor_on_a_layer_with_one_molecule_missing": {"TiN(100)": {"cell": "1.78 nm², with 286 atoms in the slab and its layer, 2×2 k-points and a cutoff of 570 eV", "doubts": ["Some of these results are doubtful; see the notes after them."], "not_searched": ["The products of scission of its Mo–F bond didn't keep their bonds as DFT relaxed them."], "whole_molecule": {"held_by": "the charge that it has traded with the surface, with no bond or hydrogen bond, going by distances", "shortest_distances_Å": {"its F to an inhibitor's H": 2.35}, "height_of_its_Mo_above_the_undisturbed_layer's_highest_heavy_atom_Å": 1.3, "bader_charge_of_the_bound_molecule_e": -0.61, "binding_energy_eV": {"r²SCAN+rVV10": -1.12, "rev-vdW-DF2": -0.9, "optB88-vdW": -1.12, "spread": "0.22 eV (20%)"}, "vibrations": "estimated", "desorption": {"log10_prefactor_per_second_at_400_C": 15.3, "log10_rate_constant_per_second": {"r²SCAN+rVV10": [5.9, 8.0, 9.3], "rev-vdW-DF2": [8.0, 9.7, 10.7], "optB88-vdW": [5.9, 8.0, 9.3], "spread": [2.1, 1.7, 1.4]}}}, "notes_on_the_results": {"doubts": ["The whole precursor binds more strongly once it has entered between the inhibitors, which is listed as a reaction.", "The bound precursor is partly or wholly an ion, with no bond to the face or the layer. Such ions repel, so this binding holds only for about one to a cell, and doesn't show that they would fill the sites. No hybrid checked that transfer of charge, which semilocal functionals tend to overstate.", "The search met a form of the layer that lies 0.19 eV below the one that it was given, and its energies count from that."]}}, "Si₃N₄": "It wasn't calculated, since this layer isn't shown to stay at any of these temperatures, by any of the methods."}, "comparison": {"about": "These are calculated steps on ideal slabs, and no forecast of whether or where a film grows, even where the methods agree. A rule that we built on such steps called 22 of 50 published cases of selective deposition rightly (44%), where always saying “no selectivity” gets 25. What follows comes from the same states as the rates above. The precursor's uptake is how often an empty site gains it for at least a second. Where the bound molecule stays that long, every collision is assumed to count, less any that a calculated saddle before that state turns back. Otherwise it's the collisions times the chance of its likeliest reaction that leaves its central atom there. It has a range where a product can fall back or carry that atom off, or where the whole molecule, if it ignored its neighbours, would fill most sites but leaves within a second, as the further step that uses that state up takes a second or no time. Where r²SCAN+rVV10 has a by-product leave within that second, its calculated exit is the further step, and gives no range. By our own criterion the inhibitor stays where a lone molecule takes the layer's form within 100 s at 100 Pa, and then can't return to the gas within a second. A form that loses an H to a metal, or an acidic one to a bare metallic nitride's N or a metal's adsorbed O (whose hop to the metal is assumed), stays instead unless it's over 0.2 eV uphill in free energy, with that H adsorbed or gone as H₂ at 0.1 Pa, and always where we lack the H's energy. The layer is then taken to be complete, unless heat removes one of its molecules, or takes one over the top of a scission on a metal (other than a β hydrogen's), within a second, which may only thin it, and the precursor then has no rate. Nor has it where a form that wouldn't last crosses such a top, or loses one of two fragments other than H, sooner than it returns to the gas. Otherwise, where no form stays the surface is taken to be clean, though a few molecules may still break there, and where only another form does, whose layer wasn't calculated, the precursor has no rate. A layer is full by our own cut-off on what a further molecule gains, and a missing molecule's site is as it was before the inhibitor came. Further bonds, cross-links and reactions of a molecule's leftover ligands are left out, and only a few sorts of loss were searched. A form that has given off a by-product is assumed not to return, though on a hydroxylated oxide it might, by taking a neighbouring OH's proton.", "the_inhibitor's_fate": {"TiN(100)": {"note": "These leave out a possible way of decomposing, which wasn't searched.", "r²SCAN+rVV10": ["stays", "stays", "stays unless it decomposes"], "rev-vdW-DF2": ["stays", "stays", "stays unless it decomposes"], "optB88-vdW": ["stays", "stays", "stays unless it decomposes"]}, "Si₃N₄": {"r²SCAN+rVV10": ["reacts too slowly to stay", "reacts too slowly to stay", "reacts too slowly to stay"], "rev-vdW-DF2": ["reacts too slowly to stay", "reacts too slowly to stay", "reacts too slowly to stay"], "optB88-vdW": ["reacts too slowly to stay", "reacts too slowly to stay", "reacts too slowly to stay"], "HSE06-D3(BJ)": ["reacts too slowly to stay", "reacts too slowly to stay", "reacts too slowly to stay"], "ωB97M-V": ["reacts too slowly to stay", "reacts too slowly to stay", "reacts too slowly to stay"]}}, "log10_of_the_precursor's_uptake_on_TiN(100)_over_that_on_Si₃N₄": {"without the inhibitor": {"r²SCAN+rVV10": [0.2, 1.0, 1.7], "rev-vdW-DF2": [2.2, 2.9, 3.3], "optB88-vdW": [0.5, 1.8, "1.4 to 2.4"], "spread": [2.0, 1.9, 1.9]}}, "at_400_C": {"the inhibitor": "By r²SCAN+rVV10, on TiN(100) the inhibitor stays, and on Si₃N₄ it reacts too slowly to stay. On TiN(100) the layer's form lasts only if the H that it loses is carried off. On TiN(100) the layer may decompose far sooner than calculated, by a scission that wasn't searched. On Si₃N₄ the inhibitor would react in about 10^3.8 s, so a longer dose or a slightly lower barrier would leave some of it.", "without the inhibitor": "By r²SCAN+rVV10, on TiN(100) the precursor binds by 5.4 eV and stays, and is assumed to be taken up at every collision, which is an upper limit, as any barrier on its way in is left out. On Si₃N₄ the precursor is taken up by reacting (N–H* + MoF₆ → N–MoF₅* + HF), at about 10^3 s⁻¹. Its calculated uptake is at least tenfold faster on TiN(100) by all 3 methods. It's over 1 s⁻¹ on both by all 3 methods."}}, "run_times": {"about": "Measured hours of all the calculations that this pair draws on, most of which other records share. A card is a GPU.", "programs": ["dft", "dft", "PET-MAD-S 1.6.0", "simple-dftd3 1.7"], "r²SCAN+rVV10": {"core_hours": 2715.75}, "rev-vdW-DF2": {"core_hours": 258.51}, "optB88-vdW": {"core_hours": 255.14}, "HSE06-D3(BJ)": {"core_hours": 1.07, "card_hours": 0.12}, "ωB97M-V": {"core_hours": 0.56, "card_hours": 0.12}, "searches, and other runs": {"core_hours": 1039.12, "card_hours": 0.31}}}